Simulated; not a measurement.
{"formula": "CoW3(PO4)6", "space_group": "R3", "property": "orbital make-up of the electronic states", "method": {"name": "r²SCAN+U (U = 2.3 eV on Co and 3 eV on W), with Löwdin's projections of the states", "program": "our DFT code", "known_error": "In our tests on eleven compounds of Cr to Ni, VASP's U, which acts on other orbitals than our DFT code's, gave the d states 1 to 9 points more of the valence edge, in one made the lowest empty state another band's, and moved the d states' centre up by up to 0.4 eV and the anion's p down by up to 0.6 in the five where those were compared, while another choice of orbitals often changes a share by 10 to 60% of itself."}, "notes": ["Our DFT code projects the states on free atoms' orbitals, made orthogonal by Löwdin's method, and our own script averages over energy, so counts and shares are approximate.", "A shell's centre is the mean energy of the middle 80% of its filled states, over all its element's atoms, and its marks are the means around their 10% and 90% points. Its count includes its share of the bonds, so a formally empty shell has one too.", "What a shell has below the lowest energy that is counted, as in the 2s bands of N, O and F, is left out, so its count can be short.", "Energies are from the valence-band top, and states are counted down to −12 eV. A shell may have gaps between its marks, so its centre is a mean and needn't be a level. Weight in a distant band can pull a mark far out, and the centre too.", "The U lowers the filled states of the shell that it acts on and raises the empty ones, so these figures depend on its size.", "The shares of the highest filled and the lowest empty state are means over any states that are degenerate with them. Those within 0.3 eV can differ, since a flatter band nearby can outweigh that state.", "The rest of the states lies in shells that aren't named, such as most elements' outer s, or in no orbital, as between the atoms. Most metals' empty p shells aren't projected on, so their neighbours' counts and shares take in part of that weight.", "These states are calculated without spin–orbit coupling, which would split W 5d.", "The remaining notes are on the crystal's structure and ground state.", "The gap in r²SCAN+U may be too narrow, but a U on Mo or W can also open a gap in a crystal that is really a metal.", "The magnetic orders were compared without spin–orbit coupling, which is strong on W, and can change which is lowest.", "r²SCAN+U can choose the wrong magnetic order, or give one to a crystal that really has none."], "caution": "The crystal's structure or ground state is in some doubt; see the notes after the results.", "structure": {"cell": {"a": 8.602, "c": 21.789}, "sites": [["Co", "3a", 0, 0, -0.0013], ["W", "3a", 0, 0, 0.2176], ["W", "3a", 0, 0, 0.5011], ["W", "3a", 0, 0, 0.7162], ["P", "9b", 0.0051, 0.2841, 0.1071], ["P", "9b", -0.0012, 0.7149, 0.6104], ["O", "9b", -0.0176, 0.8142, 0.5526], ["O", "9b", 0.0504, 0.2098, 0.766], ["O", "9b", 0.0095, 0.8224, 0.2699], ["O", "9b", 0.069, 0.2233, 0.0545], ["O", "9b", 0.1483, 0.4696, 0.8348], ["O", "9b", 0.1464, 0.488, 0.12], ["O", "9b", 0.1769, 0.7199, 0.3331], ["O", "9b", 0.1805, 0.739, 0.6134]], "relaxed_in": "r²SCAN+U (U = 2.3 eV on Co and 3 eV on W)", "starting_structure": "a calculated one from the Materials Project"}, "values": {"filled_shells": {"Co 3d": {"electrons_per_atom": 7.1, "centre_eV": -2.12, "lower_mark_eV": -5.3, "upper_mark_eV": -0.1}, "W 5d": {"electrons_per_atom": 3.2, "centre_eV": -6.29, "lower_mark_eV": -10.4, "upper_mark_eV": -1.3}, "P 3p": {"electrons_per_atom": 1.0, "centre_eV": -6.87, "lower_mark_eV": -9.5, "upper_mark_eV": -3.3}, "O 2p": {"electrons_per_atom": 5.0, "centre_eV": -4.78, "lower_mark_eV": -8.9, "upper_mark_eV": -2.1}}, "shares_within_0.3_eV_of_the_valence_band_top_percent": {"Co 3d": 46, "O 2p": 27, "W 5d": 23, "P 3p": 1, "the rest": 2}, "shares_within_0.3_eV_of_the_conduction_band_bottom_percent": {"W 5d": 65, "O 2p": 26, "P 3p": 4, "the rest": 5}, "shares_of_the_highest_filled_state_percent": {"W 5d": 48, "O 2p": 47, "P 3p": 1, "the rest": 3}, "shares_of_the_lowest_empty_state_percent": {"W 5d": 68, "O 2p": 21, "P 3p": 5, "the rest": 6}, "other_spins_edge_below_the_valence_band_top_eV": 0.92, "other_spins_edge_above_the_conduction_band_bottom_eV": 0.19, "top_and_bottom_have_opposite_spins": false}, "ground_state": {"method": "r²SCAN+U", "program": "our DFT code", "energy_above_hull_meV_per_atom": 17, "magnetic_order": "ferrimagnetic", "kind_of_order_is_decided_in_this_method": false}, "notes_on_the_results": {"notes": ["The remaining notes are on the crystal's structure and ground state.", "The magnetic order is undecided, since the lowest states are too close to rank with confidence.", "The gap depends on the order: in r²SCAN+U and on the same k-points, another state, with opposed spins and no net moment, has a gap that is 0.13 eV wider.", "The electrons with a U may settle in several states, and this is the lowest that a search found in this cell."]}, "run_times": {"this_property": ["Our DFT code, r²SCAN+U single point with density of states (34 atoms, 4×4×4 k-mesh, 8×8×8 k-mesh for the density of states, spin-polarised): 3.8 min on 16 vCPUs (AMD EPYC)."]}}